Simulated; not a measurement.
{"formula": "EuTiO3", "space_group": "Pm-3m", "property": "relaxed structure and ground state", "method": {"name": "AM05", "program": "VASP 6.6.1", "in_general": "The crystal is relaxed with density functional theory in VASP, a plane-wave PAW code, using AM05, a GGA functional, with spin. DFT starts from a learned potential's guess (PET-MAD or PET-OMat) where that lies near the starting structure, and from the starting structure too where the guess goes far. A few collinear magnetic orders are tried wherever a moment survives, and the relaxation keeps the starting symmetry unless such an order lowers it. All this is at 0 K, for perfectly ordered crystals, without zero-point energy, spin–orbit coupling, a Hubbard U or long-range dispersion forces. VASP gives the energies, forces and stresses, and our own optimiser moves the atoms and the cell, with the stress corrected for the finite cutoff.", "caveats": ["The ground state's runs didn't search the filling of the open d or f shell, so a state of lower energy, perhaps with a gap, may have been missed."]}, "notes": ["Eu's 4f electrons are in the valence. Functionals often place such levels poorly, and we haven't tested AM05 on them."], "caution": "Some of these results are doubtful; see the notes after them.", "structure": {"cell": {"a": 3.881}, "sites": [["Eu", "1a", 0, 0, 0], ["Ti", "1b", 0.5, 0.5, 0.5], ["O", "3c", 0, 0.5, 0.5]], "relaxed_in": "AM05", "starting_structure": "a measured one from the Crystallography Open Database", "before_relaxation": {"space_group": "Pm-3m", "cell": {"a": 3.905}, "sites": [["Eu", "1a", 0, 0, 0], ["Ti", "1b", 0.5, 0.5, 0.5], ["O", "3c", 0, 0.5, 0.5]]}}, "values": {"volume_Å3_per_atom": 11.69, "density_g_per_cm3": 7.04, "band_gap_eV": 0.0, "magnetic_order": "antiferromagnetic", "net_spin_moment_μB_per_formula_unit": 0.0, "largest_atomic_spin_moment_μB": 6.59}, "measured": ["Measured at an unlisted temperature: a = 3.905 Å (Brous et al., Acta Crystallographica 6, 67, 1953; COD 2310755). The relaxed volume is 1.8% smaller."], "notes_on_the_results": {"notes": ["Relaxed EuTiO₃: space group Pm-3m, 5 atoms in the primitive cell, 11.69 Å³ per atom, 7.04 g/cm³", "Neighbours: Eu has 12 O at 2.74 Å [EuO₁₂ cuboctahedron]. Ti has 6 O at 1.94 Å [TiO₆ octahedron]. O has 2 Ti at 1.94 Å (180° apart) and 4 Eu at 2.74 Å. The shortest Eu–Ti distance is 3.36 Å, Eu–Eu 3.88 Å and Ti–Ti 3.88 Å.", "Elemental O couldn't be calculated in AM05, so there is no formation energy.", "Magnetism: undecided, since the lowest states are too close to rank with confidence. One has a net moment of 6.8 μB per formula unit, and the results here are for another, which is antiferromagnetic, with no net moment. Spins are opposed in all of the Eu–Eu pairs at 3.88 Å and in none at 5.49 Å. The spins form alternating (111) layers, 2.2 Å apart. The pairs that O bridges at over 140° are Eu–O–Eu at 5.49 Å (180°), all parallel. The moments within atomic spheres, whose radii are about 0.4 of each atom's shortest bond and so grow with it, are Eu ±6.59 μB.", "This is the lowest state found from 16 collinear starts. On the structure relaxed from parallel spins, rougher runs with fewer k-points give the states these energies in meV per Eu, by the share of Eu–Eu pairs that are opposed: this order (all at 3.88 Å and none at 5.49 Å), −4.6; parallel, 0; 2/3 at 3.88 Å and 2/3 at 5.49 Å, +5.7; 1/3 at 3.88 Å and 2/3 at 5.49 Å, +5.9. With the full k-points, and relaxed only where that promised a gain, this state lies 5.1 meV per Eu below parallel spins. This order promised next to none, so its structure is the one to which the parallel start relaxed.", "Band gap (AM05): none, so it is a metal. The density of states at the Fermi level, averaged over about 0.1 eV, is 0.58 per eV per atom."]}, "run_times": {"this_calculation": ["VASP, AM05 single point, 22 runs (spin-polarised): from 16 s (5 atoms, 128 k-points, light settings) to 78 s (10 atoms, 7×7×7 k-mesh) on 16 vCPUs, summing to 13 min.", "VASP, AM05 single point, 3 runs (20 atoms, 64 k-points, spin-polarised, light settings): 94 s to 2.3 min each on 32 vCPUs (AMD EPYC), summing to 5.9 min.", "The learned potential PET-OMat, finite-difference Hessian to precondition DFT's relaxation (5 atoms): 10 s on 4 vCPUs (Intel Xeon).", "VASP, AM05 relaxation (5 atoms, 500 k-points, spin-polarised, 3 steps): 99 s on 16 vCPUs (Intel Xeon).", "VASP, AM05 single point with band energies (10 atoms, 7×7×7 k-mesh, bands at 45 k-points, spin-polarised): 6.5 min on 16 vCPUs (AMD EPYC).", "Together these used 8.9 vCPU-hours."]}}